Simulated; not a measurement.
{"formula": "Ta2GaSb3", "space_group": "P-4m2", "property": "Mössbauer parameters", "of": {"nucleus": "121Sb"}, "method": {"name": "r²SCAN", "program": "dft", "known_error": "In our tests its isomer shifts missed 16 measured ones by 0.5 mm/s on average, and its quadrupole couplings missed 83 measured ones of various elements, three of them Sb's, by 10% in the median."}, "notes": ["The parameters are for atoms at rest. Velocities are for the γ ray of 37.13 keV. The coupling is eQVzz, for the ground level's tabulated quadrupole moment Q of −543 mb (Stone, IAEA, INDC(NDS)-0833, 2021). A site's number counts its element's sites in the structure's order.", "The isomer shift is against InSb, from the density at the nucleus by a straight line that is fitted to the measured shifts of 16 sites. In our tests that line put InSb itself at +0.47 mm/s, and not at zero. How well it ranks similar crystals hasn't been tested.", "Spin–orbit coupling is left out, which can move the gradients at and beside Ta and Sb. In our tests it moved some heavy elements' by next to nothing, and Bi's in Bi₂Se₃ by over half."], "values": {"sites": {"Sb1": {"isomer_shift_mm_per_s": 1.87, "quadrupole_coupling_mm_per_s": 7.31, "Vzz_1e21_V_per_m2": -16.7, "asymmetry": 0, "Vzz_axis": "along c"}, "Sb2": {"isomer_shift_mm_per_s": 0.94, "quadrupole_coupling_mm_per_s": -0.49, "Vzz_1e21_V_per_m2": 1.11, "asymmetry": 0.16, "Vzz_axis": "at right angles to c"}}, "mean_isomer_shift_mm_per_s": 1.25}, "structure": {"cell": {"a": 3.84, "c": 8.289}, "sites": [["Ta", "2g", 0, 0.5, 0.2553], ["Ga", "1a", 0, 0, 0], ["Sb", "1b", 0.5, 0.5, 0], ["Sb", "2g", 0, 0.5, 0.6122]], "relaxed_in": "r²SCAN", "starting_structure": "a calculated one from the Alexandria database"}, "ground_state": {"method": "r²SCAN", "program": "dft", "energy_above_hull_meV_per_atom": 91, "magnetic_order": "none"}, "notes_on_the_results": {"notes": ["By Löwdin's projections, Sb1's valence shell holds 1.35 s and 3.28 p electrons, of which the p orbital along the axis of Vzz holds 1.24 electrons, and the two across it 1.02 each on average; Sb2's valence shell holds 1.58 s and 3.41 p electrons, of which the p orbital along the axis of Vzz holds 1.14 electrons, and the two across it 1.14 each on average. These counts move charge from anions to cations, so they compare only between sites with like neighbours, and to about 0.03 electron. In our tests such counts followed large changes of a gradient, but not always those of about 10%. In a few test crystals an s electron was worth about −19 mm/s of shift, and a p electron +1."]}, "run_times": {"this_property": ["r²SCAN single point with electric field gradients (6 atoms, 3,150 k-points): 10 s on 16 vCPUs (AMD EPYC).", "r²SCAN single point with electric field gradients (6 atoms, 1,568 k-points): 39 s on 4 vCPUs (Intel Xeon).", "r²SCAN single point (6 atoms, 726 k-points): 25 s on 4 vCPUs (Intel Xeon).", "Together these used 6.9 vCPU-minutes."]}}